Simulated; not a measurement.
{"formula": "AgGaTe2", "space_group": "I-42d", "property": "the electronic permittivity and Born charges in a chosen functional, on the same structure", "method": {"name": "the electrons' response, starting from the crystal as relaxed in r²SCAN+rVV10", "program": "our DFT code", "settings": {"functional": "pbesol"}, "as_run": ["Our DFT code calculated the response to a field by perturbation theory in PBEsol, on the structure from r²SCAN+rVV10."], "in_general": "Perturbation theory in the chosen functional, with no U, gives the electrons' response to a uniform field, with local fields and exchange and correlation. The structure and magnetic order stay the ground state's, so a difference between functionals is the electrons' alone. Against about 20 crystals' measurements, the mean permittivity in PBEsol was typically 10% high, in r²SCAN 4% high and in HSE06 2% off, more at narrow gaps. Our DFT code, or in a repeat VASP, gives the permittivity and the Born charges, and our own scripts impose the crystal's symmetry and the charges' sum rule, and take square roots for the indices."}, "notes": ["Our DFT code calculated the response to a field by perturbation theory in PBEsol, on the structure from r²SCAN+rVV10."], "structure": {"cell": {"a": 6.327, "c": 12.05}, "sites": [["Ag", "4a", 0, 0, 0], ["Ga", "4b", 0, 0, 0.5], ["Te", "8d", 0.2684, 0.25, 0.125]], "relaxed_in": "r²SCAN+rVV10", "starting_structure": "a measured one from the Crystallography Open Database"}, "values": {"electronic_permittivity_in_PBEsol": null, "refractive_index_in_PBEsol": null, "birefringence_in_PBEsol": null}, "notes_on_the_results": {"notes": ["This tool's values are printed only as calculated, and are too unsure to count as results. The response to a field didn't converge with the k-points. Our DFT code puts the error of ε∞ at 8.3. In PBEsol the least direct gap is under 0.3 eV, which is the limit that we set for relying on the response to a field.", "Electronic permittivity ε∞, with the ions held: 12.37 in the plane of a and b and 13.08 along c, with a mean of 12.61. Well below the gap and above the vibrations, the mean gives a refractive index of 3.551, and the birefringence is 0.099, with the higher index for a field along c.", "Born charges in e, as means over directions: Ag +1.13, Ga +2.59, Te −1.86 (principal values −2.63, −1.61 and −1.34)."]}, "run_times": {"this_calculation": ["Our DFT code, PBEsol single point (8 atoms, 147 k-points): 5 s on 4 vCPUs (AMD EPYC).", "Our DFT code, PBEsol DFPT permittivity and Born charges with their ground state (8 atoms, 147 k-points, 320-point k-mesh for the field's response in a reduced basis): 76 s on 16 vCPUs (AMD EPYC).", "Our DFT code, PBEsol DFPT permittivity and Born charges with their ground state (8 atoms, 800 k-points, 1,920-point k-mesh for the field's response in a reduced basis): 7.5 min on 32 vCPUs (AMD EPYC).", "Together these used 4.3 vCPU-hours."]}}